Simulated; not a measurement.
{"material": "amorphous In₂O₃", "defect": "interstitial Li", "method": "These results are calculated by density functional theory, in the hybrid HSE06 unless a key names another functional. The film is modelled by 6 periodic cells, with no surface, which were chosen from 8 for a low energy and a wide gap. First the learned potential PET-MAD-S 1.6 quenched them from the melt at about 60 K/ps, with springs to keep hot anions from pairing. r²SCAN then aged each by keeping whichever of over 100 local disturbances lowered it, and r²SCAN+rVV10 relaxed it to zero stress. Plain r²SCAN then relaxed its atoms once more. Each site is a random hollow of a cell. The film only relaxes about the defect, and isn't melted or annealed with it, so an impurity that was there during growth may be bonded otherwise. The search can move the defect by a bond or more, and to another place at each charge. Our plane-wave PAW DFT code relaxed each charge at fixed volume and spin, first in r²SCAN (500 eV) from distorted starts and from the neighbouring charges' structures, and then in HSE06 (450 eV) from the best of those, at the k-point (¼, ¼, ¼), with Γ too for the band edges. Spin–orbit coupling and zero-point motion are left out. Charged cells have Kumagai and Oba's correction, and vertical levels that of Gake et al., both in our own code, with the film's dielectric constants from perturbation theory in r²SCAN, at Γ in one to three of its cells.", "known_error": "In our tests, mostly on vacancies, H and main-group guests in oxides and nitrides, a site's thermodynamic level in HSE06 moved by 0.05 eV in VASP at the same structures (root mean square), by 0.2 in a cell four times as large, and by 0.2 with 60% more starts, which moved a mean of six sites by 0.1. Most hardly moved, and a few by 1 eV or more. Those starts moved HSE06's vertical levels by 0.4 eV, and formation energies in both HSE06 and r²SCAN by 0.2, apart from two sites in Si₃N₄. Where we compared them, HSE06's gaps of such cells lay from about 1.5 eV under measured ones (SiO₂ and AlN) to about 1 over (Nb₂O₅), so whether a level near an edge is in a real film's gap isn't settled.", "check_against_measurements": "In HSE06, eleven vertical levels in amorphous oxides were 0.9 eV from measured absorption, photoemission and detrapping energies (root mean square), which misses our bar of 0.6, though an absorption also has the attraction that these leave out. The error in a change was 1.2 eV, against 2.1 for predicting none. HSE06's thermodynamic levels in two silicate glasses failed against redox potentials in melts: under 80% of pairs were in order, and changes were worse than predicting none. A melt compensates each charge and these cells don't, and the errors follow the defect's charge, by about 1 eV for each unit.", "definitions": "A level is the Fermi level at which two relaxed charges are equal in energy, whatever barrier lies between them. A vertical level keeps the atoms of its first charge, and has no attraction between electron and hole. Each method's edges are its own highest filled and lowest empty levels of the same cell with nothing added. They can be tail states, and they and the film's own traps can lie on the miscoordinated atoms that a fast quench leaves. U is the level at which a charge gains an electron less that at which it loses one. It is given only at sites where every carrier is on or beside the defect, and the spin on the Li changes in both steps with no bond between anions made or broken, so its mean needn't be the difference of the mean levels. A carrier counts as spread if under about half of it lies in a sphere of 15 atoms' volume. So small a cell can't hold a shallow, hydrogen-like state. A state with no unpaired electron is spin-restricted. Each method has its own state of each charge, which is the lowest that it found, except that one with a spread carrier has to be 0.7 eV lower to count, and one with a carrier trapped elsewhere 0.5 eV. Charges that weren't tried can be lower, as the film itself can trap further carriers. A bond is any contact within 0.45 Å of the covalent radii's sum that no third atom bridges at over 80°. Formation energies have the Fermi level at the method's own valence edge, and exchange atoms with bcc Li. They leave out what the glass itself gained, where undoing the defect shows a gain. If the Li held all the change, its formal valence would be the charge. An atom's spin or share is that in its Voronoi cell.", "charges_tried": ["+1", "0"], "site": "1 of 6", "place_angstrom": [8.06, 4.48, 0.62], "the_host_cells_atoms_by_number_of_bonds_in_r2scan": {"In": {"5": 13, "6": 28, "7": 1}, "O": {"3": 12, "4": 51}}, "structure_before_relaxing_made_from_the_r2scan_host": {"lattice_angstrom": [[11.032, 0.12, -0.12], [0.121, 11.403, -0.137], [-0.122, -0.139, 10.785]], "positions_angstrom": {"In1": [1.84, 6.7, 9.29], "In2": [9.65, 4.87, 6.31], "In3": [7.88, 2.33, 7.94], "In4": [6.54, 10.0, 7.52], "In5": [6.27, 4.1, 5.9], "In6": [9.14, 10.82, 5.7], "In7": [10.49, 5.0, 2.98], "In8": [1.48, 9.78, 8.03], "In9": [4.71, 3.44, 9.56], "In10": [9.07, 2.32, 4.21], "In11": [7.63, 8.54, 10.56], "In12": [1.3, 7.07, 5.53], "In13": [3.9, 9.38, 10.35], "In14": [7.4, 5.58, 8.67], "In15": [5.98, 8.79, 2.44], "In16": [9.4, 11.39, 9.0], "In17": [10.43, 6.89, 0.0], "In18": [6.09, 0.4, -0.04], "In19": [8.51, 10.86, 2.52], "In20": [4.2, 5.75, 4.13], "In21": [5.63, 0.68, 4.68], "In22": [3.38, 11.33, 2.55], "In23": [8.11, 2.72, 0.98], "In24": [0.84, 10.87, 4.02], "In25": [10.73, 3.53, 9.24], "In26": [0.56, 1.65, 6.93], "In27": [2.47, 4.25, 6.71], "In28": [9.64, 7.98, 3.02], "In29": [0.61, 9.61, 0.47], "In30": [5.18, 3.11, 2.17], "In31": [4.46, 6.92, 7.6], "In32": [0.08, 1.75, 1.26], "In33": [7.37, 5.61, 2.56], "In34": [3.83, 9.44, 5.34], "In35": [2.07, 2.82, 3.87], "In36": [2.38, 7.63, 2.38], "In37": [2.73, 0.99, 10.05], "In38": [7.23, 7.51, 5.22], "In39": [3.84, 1.33, 7.13], "In40": [9.63, 8.28, 7.76], "In41": [2.28, 4.39, 0.65], "In42": [5.04, 6.34, 0.45], "O43": [11.32, 8.32, 9.04], "O44": [1.25, 2.34, 10.48], "O45": [8.19, 3.18, 5.94], "O46": [7.68, 1.35, 9.94], "O47": [2.03, 0.44, 7.96], "O48": [2.35, 4.81, 4.66], "O49": [10.49, 6.82, 6.45], "O50": [4.59, 5.3, 6.25], "O51": [3.22, 8.25, 8.75], "O52": [1.77, 9.74, 2.3], "O53": [2.76, 11.08, 4.61], "O54": [3.21, 3.07, 8.21], "O55": [5.43, 2.2, 6.05], "O56": [7.74, 0.29, 7.35], "O57": [4.25, 8.27, 1.21], "O58": [9.4, 1.28, 2.34], "O59": [3.17, 7.62, 4.33], "O60": [4.07, -0.02, 0.77], "O61": [2.27, 2.23, 5.83], "O62": [5.77, 9.8, 9.49], "O63": [5.76, 6.7, 9.25], "O64": [0.51, 6.91, 3.53], "O65": [2.31, 6.27, 7.27], "O66": [6.32, 3.76, 8.32], "O67": [4.71, 1.2, 9.24], "O68": [3.56, 5.47, -0.8], "O69": [9.75, 8.83, 0.98], "O70": [7.11, 10.25, 1.09], "O71": [8.75, 7.01, 9.4], "O72": [9.45, 6.16, 1.63], "O73": [8.15, 9.0, 6.35], "O74": [1.39, 7.55, 0.58], "O75": [6.29, 4.51, 0.84], "O76": [9.89, 3.36, 0.29], "O77": [3.86, 2.96, 0.55], "O78": [7.71, 0.51, 4.41], "O79": [5.44, 8.33, 6.4], "O80": [8.49, 3.82, 2.78], "O81": [10.48, 10.32, 7.35], "O82": [6.51, 1.6, 1.68], "O83": [0.45, 3.77, 7.38], "O84": [7.8, 9.0, 3.48], "O85": [1.85, 9.01, 6.16], "O86": [5.81, 4.33, 3.77], "O87": [10.61, 3.81, 4.65], "O88": [10.48, 0.92, 5.24], "O89": [7.49, 5.86, 6.55], "O90": [0.61, 5.17, 10.15], "O91": [10.02, 1.73, 8.23], "O92": [4.06, 1.83, 3.42], "O93": [5.01, 10.98, 6.34], "O94": [8.71, 6.36, 4.12], "O95": [8.34, 9.6, 8.96], "O96": [6.86, 7.3, 1.11], "O97": [2.03, 10.34, 10.03], "O98": [5.9, 6.99, 3.65], "O99": [10.11, 9.96, 3.85], "O100": [1.35, 1.07, 2.79], "O101": [1.04, 3.75, 2.24], "O102": [5.05, 10.3, 3.54], "O103": [3.52, 5.69, 2.01], "O104": [8.98, 4.29, 8.34], "O105": [10.66, 11.5, -0.05], "Li106": [8.06, 4.48, 0.62]}}, "gap_in_hse06_ev": 2.2, "gap_in_r2scan_ev": 1.18, "levels": [{"charges": "+1/0", "above_valence_edge_in_hse06_ev": null, "below_conduction_edge_in_hse06_ev": null, "notes_on_hse06": ["Here there is no value, as a carrier is spread over the cell at charge 0."]}], "states_in_hse06": [{"charge": "+1", "unpaired_electrons": 0, "lowest_of_the_charges_tried_at_fermi_levels": "throughout the gap", "formation_energy_in_r2scan_ev": -3.58, "correction_included_in_hse06_ev": 0.17, "bonds_of_the_added_Li": "O at 1.78, O at 1.79, O at 1.89, O at 2.29 Å", "unpaired_electrons_tried_in_either_method": [0], "starts": {"HSE06": 1, "r²SCAN": 8}, "largest_force_ev_per_angstrom": 0.005, "relaxed_positions_of_atoms_that_moved_over_0.15_angstrom": {"In7": [11.38, 5.33, 3.44], "In8": [1.44, 9.91, 8.11], "In11": [7.74, 8.45, 10.65], "In12": [1.32, 7.33, 5.77], "In17": [10.47, 6.8, 0.14], "In23": [7.93, 2.73, 0.76], "In24": [0.79, 10.96, 3.9], "In32": [0.02, 1.62, 1.17], "In33": [7.4, 5.63, 2.81], "In35": [2.22, 2.67, 3.79], "In36": [2.49, 7.75, 2.4], "O64": [0.63, 7.25, 3.78], "O71": [8.8, 6.93, 9.52], "O72": [9.96, 6.03, 1.95], "O75": [6.18, 4.28, 0.49], "O80": [8.27, 3.77, 2.58], "O85": [2.03, 9.13, 6.35], "O87": [10.41, 3.98, 4.6], "O94": [8.68, 6.49, 4.23], "O96": [6.95, 7.1, 1.2], "Li106": [9.87, 4.26, 1.7]}}, {"charge": "0", "unpaired_electrons": 1, "carriers": "some spread over the cell", "bonds_of_the_added_Li": "O at 1.79, O at 1.80, O at 1.89, O at 2.25 Å", "atoms_with_most_spin": [{"atom": "In12", "spin": 0.02, "from_the_added_atom_angstrom": 5.7, "bonds": "O at 2.02, O at 2.12, O at 2.12, O at 2.14, O at 2.36 Å"}], "unpaired_electrons_tried_in_either_method": [1], "starts": {"HSE06": 2, "r²SCAN": 15}, "largest_force_ev_per_angstrom": 0.006, "relaxed_positions_of_atoms_that_moved_over_0.15_angstrom": {"In7": [11.39, 5.33, 3.44], "In8": [1.44, 9.91, 8.11], "In11": [7.73, 8.45, 10.64], "In12": [1.32, 7.34, 5.77], "In17": [10.46, 6.79, 0.14], "In23": [7.9, 2.79, 0.71], "In24": [0.78, 10.98, 3.88], "In32": [0.02, 1.62, 1.16], "In33": [7.42, 5.62, 2.81], "In35": [2.23, 2.67, 3.78], "In36": [2.48, 7.75, 2.4], "O64": [0.63, 7.25, 3.77], "O71": [8.81, 6.93, 9.51], "O72": [9.94, 6.02, 1.95], "O75": [6.19, 4.27, 0.47], "O80": [8.28, 3.76, 2.56], "O85": [2.03, 9.13, 6.35], "O87": [10.41, 3.98, 4.6], "O94": [8.68, 6.48, 4.24], "O96": [6.95, 7.1, 1.2], "O100": [1.4, 1.06, 2.65], "Li106": [9.89, 4.24, 1.71]}}]}